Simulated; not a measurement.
{"material": "CuPd(110) on SrO(001) (rock salt structure)", "family": "metal films on oxides and halides", "design": {"metal": "CuPd(110)", "substrate": "SrO(001)"}, "interface": "CuPd(110) on SrO(001) (rock salt structure)", "metal_structure": "caesium chloride", "model": "A clean film on a clean face, at 0 K. It is strained to a common cell with at least six of its atoms to a layer, and never to a smaller one or a multiple of that, even where the two lattices match, so it usually meets the face at many different sites. The work of adhesion is the work to part them, or twice the metal's surface energy if that is less. The contact angle follows from it by the Young–Dupré equation.", "method": "r²SCAN+rVV10 with PAW at 450 eV, in the DFT code. The learned potential PET-MAD searched for the face's reconstruction and the film's placing, and DFT relaxed the lowest that it found, with the ceramic's lower half held and the film's outer layers rigid. There is no dipole correction. Each material's crystal and surface energy, and an insulator's band edges, were calculated once beforehand, and aren't among this design's timed runs.", "check_against_measurements": {"summary": "The work of adhesion was compared with published wetting, mostly read at second hand (Harding 1970, Ogino 1973, Li 1992, Gladkikh 2015, and others). Nearly all is of liquid drops, whose works were divided by 0.78, the median ratio of the liquids' measured tensions to the calculated surface energies. On 46 pairs, changes were 0.73 J/m² off, against 0.84 for predicting none, but changes of substrate alone were no better than predicting none, and Fe, Co and Ni on silica came out about 1 J/m² too low. So the least change is supported only for a change of metal. A single contact angle, fitted to all pairs, does better, at 0.60. Pairs that reacted in the laboratory were left out, though some are allowed here, such as Ti on MgO. The angle was not scored, and the height and the barrier are unchecked. Three pairs that were found later, on Y₂O₃ and BaTiO₃, were missed by 0.4 to 0.6 J/m², and leave those figures nearly as they are. Only 16 of the listed crystals were compared, so the rest are unchecked, as are films of Sb, Bi and compounds.", "properties": {"work of adhesion": {"bar": "missed, with an error in a change of 0.73 J/m² where at most 0.45 was allowed, and 73% of signs right where 80% were needed", "least_change_taken_as_resolved": "0.8 J/m²"}}, "failed": {"a work of adhesion's change between two substrates": "an error in a change of 0.68 J/m², against a bar of 0.45 and 0.60 for predicting no change"}}, "known_limit": "The work to part is the strained film's, while the metal's surface energy is the unstrained one. The contact angle, the cap on the work of adhesion and any interface energy therefore mix the two, and may be biased where the strain changes the film's area by over 5%, as it does in this cell. The size of that bias wasn't calculated.", "warnings": ["The film is perfectly ordered, and none of its elements is let gather at a face. Its contact angle is only formal."], "work_of_adhesion_J_per_m2": 1.15, "work_to_part_J_per_m2": 1.15, "work_to_part_before_sides_relax_J_per_m2": 1.53, "work_to_part_by_PET_MAD_J_per_m2": 0.72, "given_back_as_sides_relax_J_per_m2": {"film": 0.3, "ceramic": 0.08}, "contact_angle_degrees": 114, "metal_surface_energy_J_per_m2": 1.95, "ceramic_surface_energy_mean_of_both_faces_J_per_m2": 0.76, "first_layer_above_highest_ceramic_atom_angstrom": 2.46, "first_layer_to_nearest_ceramic_atom": {"Cu–O": {"least_angstrom": 2.01, "mean_angstrom": 2.99, "film_atoms": 6, "film_atoms_near_the_least": 2, "near_means_within_angstrom": 0.35}, "Cu–Sr": {"least_angstrom": 2.85, "mean_angstrom": 3.03, "film_atoms": 6, "film_atoms_near_the_least": 5, "near_means_within_angstrom": 0.35}, "Pd–O": {"least_angstrom": 2.38, "mean_angstrom": 3.0, "film_atoms": 6, "film_atoms_near_the_least": 2, "near_means_within_angstrom": 0.35}, "Pd–Sr": {"least_angstrom": 2.83, "mean_angstrom": 3.07, "film_atoms": 6, "film_atoms_near_the_least": 4, "near_means_within_angstrom": 0.35}}, "in_the_top_angstrom_of_a_cell_of_the_bare_face": "1 Sr and 1 O", "area_angstrom2": 79.3, "film_principal_strains": [0.0613, 0.0006], "angle_as_laid_between_film_shortest_in_plane_bond_and_face_shortest_repeat_degrees": 26.6, "k_mesh": [5, 2, 1], "electron_barrier_with_HSE06_edges_eV": 2.4, "ceramic_HSE06_gap_on_its_mesh_eV": 4.79, "barrier_range_over_the_middle_atoms_eV": 0.53, "barrier_definition": "The bulk's HSE06 conduction edge, lined up on the electrostatic potential at the slab's middle atoms, less the slab's r²SCAN+rVV10 Fermi level. The range is the span of those atoms' line-ups. That span is between single sites of a thin, relaxed slab, and isn't the mean's error. In 173 test designs the innermost atoms alone moved the mean by at most about 0.25 eV.", "bulk_HSE06_and_r2SCAN_edges_seconds_on_16_CPUs": 6, "crystals": ["CuPd is indexed in Pm-3m, with a = 2.966 Å, as DFT relaxed it. It started from the Crystallography Open Database's entry 9008813, which PET-MAD relaxed first."], "structure_relaxed_by_PET_MAD": {"cell_angstrom": [[3.635, 3.635, 0.0], [-10.904, 10.904, 0.0], [0.0, 0.0, 27.593]], "elements": ["O", "O", "O", "O", "O", "O", "Sr", "Sr", "Sr", "Sr", "Sr", "Sr", "O", "O", "O", "O", "O", "O", "Sr", "Sr", "Sr", "Sr", "Sr", "Sr", "O", "O", "O", "O", "O", "O", "Sr", "Sr", "Sr", "Sr", "Sr", "Sr", "O", "O", "O", "O", "O", "O", "Sr", "Sr", "Sr", "Sr", "Sr", "Sr", "Pd", "Pd", "Pd", "Pd", "Pd", "Pd", "Cu", "Cu", "Cu", "Cu", "Cu", "Cu", "Pd", "Pd", "Pd", "Pd", "Pd", "Pd", "Cu", "Cu", "Cu", "Cu", "Cu", "Cu", "Pd", "Pd", "Pd", "Pd", "Pd", "Pd", "Cu", "Cu", "Cu", "Cu", "Cu", "Cu", "Pd", "Pd", "Pd", "Pd", "Pd", "Pd", "Cu", "Cu", "Cu", "Cu", "Cu", "Cu"], "positions_angstrom": [[-5.452, 9.086, 5.555], [-5.452, 12.721, 5.555], [-1.817, 5.451, 5.555], [-1.817, 9.086, 5.555], [-9.087, 12.721, 5.555], [1.817, 5.451, 5.555], [-3.635, 10.904, 5.5], [-7.27, 10.904, 5.5], [-0.0, 7.269, 5.5], [-3.635, 7.269, 5.5], [-7.27, 14.538, 5.5], [-0.0, 3.634, 5.5], [-7.27, 7.27, 8.036], [-7.27, 10.904, 8.036], [-3.635, 3.635, 8.036], [-3.635, 7.27, 8.036], [0.0, 0.0, 8.036], [0.0, 3.635, 8.036], [-5.452, 9.087, 8.036], [-9.087, 9.087, 8.036], [-1.817, 5.452, 8.036], [-5.452, 5.452, 8.036], [1.817, 1.817, 8.036], [-1.817, 1.817, 8.036], [-5.48, 9.1, 10.666], [-9.056, 9.068, 10.665], [-1.796, 5.441, 10.646], [-5.451, 5.464, 10.629], [1.824, 1.808, 10.621], [-1.837, 1.827, 10.645], [-7.276, 7.261, 10.651], [-7.264, 10.908, 10.651], [-3.625, 3.633, 10.642], [-3.627, 7.269, 10.606], [-0.004, -0.0, 10.598], [-0.008, 3.633, 10.64], [-7.308, 7.234, 13.338], [-7.235, 10.926, 13.331], [-3.599, 3.651, 13.238], [-3.604, 7.286, 13.029], [-10.912, 10.898, 13.013], [-0.028, 3.609, 13.232], [-5.422, 9.014, 13.242], [-9.128, 9.157, 13.247], [-1.827, 5.487, 13.231], [-5.417, 5.436, 13.203], [-9.111, 12.74, 13.19], [-1.798, 1.77, 13.23], [-0.176, 3.427, 15.559], [-8.128, 13.622, 15.939], [-3.463, 3.795, 15.57], [-5.676, 8.79, 16.087], [-2.859, 8.057, 15.894], [-8.884, 9.293, 16.083], [-1.606, 5.631, 16.082], [1.608, 5.218, 16.08], [-4.577, 6.21, 16.034], [-7.138, 11.075, 15.368], [-3.807, 10.677, 15.37], [-10.04, 11.836, 15.98], [-0.009, 5.399, 17.996], [-0.608, 1.17, 18.03], [-3.066, 5.9, 18.029], [-5.485, 10.847, 17.836], [-6.308, 6.533, 17.822], [-8.342, 11.484, 17.829], [-1.808, 3.567, 17.745], [1.138, 3.005, 17.855], [-1.236, 7.762, 17.845], [-7.289, 9.017, 18.004], [-4.299, 8.192, 18.03], [-6.662, 13.397, 18.032], [-0.329, 3.249, 19.996], [-8.204, 13.547, 19.996], [-3.358, 3.854, 19.996], [-5.781, 8.701, 19.996], [-2.752, 8.095, 19.996], [-8.81, 9.306, 19.996], [-1.54, 5.672, 19.996], [1.489, 5.066, 19.996], [-4.569, 6.278, 19.996], [-6.992, 11.124, 19.996], [-3.963, 10.518, 19.996], [-10.021, 11.73, 19.996], [-0.026, 5.369, 22.093], [-0.632, 1.128, 22.093], [-3.055, 5.975, 22.093], [-5.478, 10.821, 22.093], [-6.084, 6.58, 22.093], [-8.507, 11.427, 22.093], [-1.843, 3.552, 22.093], [1.186, 2.946, 22.093], [-1.237, 7.792, 22.093], [-7.295, 9.004, 22.093], [-4.266, 8.398, 22.093], [-6.689, 13.244, 22.093]]}, "structure_relaxed_by_DFT": {"cell_angstrom": [[3.635, 3.635, 0.0], [-10.904, 10.904, 0.0], [0.0, 0.0, 27.593]], "elements": ["O", "O", "O", "O", "O", "O", "Sr", "Sr", "Sr", "Sr", "Sr", "Sr", "O", "O", "O", "O", "O", "O", "Sr", "Sr", "Sr", "Sr", "Sr", "Sr", "O", "O", "O", "O", "O", "O", "Sr", "Sr", "Sr", "Sr", "Sr", "Sr", "O", "O", "O", "O", "O", "O", "Sr", "Sr", "Sr", "Sr", "Sr", "Sr", "Pd", "Pd", "Pd", "Pd", "Pd", "Pd", "Cu", "Cu", "Cu", "Cu", "Cu", "Cu", "Pd", "Pd", "Pd", "Pd", "Pd", "Pd", "Cu", "Cu", "Cu", "Cu", "Cu", "Cu", "Pd", "Pd", "Pd", "Pd", "Pd", "Pd", "Cu", "Cu", "Cu", "Cu", "Cu", "Cu", "Pd", "Pd", "Pd", "Pd", "Pd", "Pd", "Cu", "Cu", "Cu", "Cu", "Cu", "Cu"], "positions_angstrom": [[-5.452, 9.086, 5.555], [-5.452, 12.721, 5.555], [-1.817, 5.451, 5.555], [-1.817, 9.086, 5.555], [-9.087, 12.721, 5.555], [1.817, 5.451, 5.555], [-3.635, 10.904, 5.5], [-7.27, 10.904, 5.5], [-0.0, 7.269, 5.5], [-3.635, 7.269, 5.5], [-7.27, 14.538, 5.5], [-0.0, 3.634, 5.5], [-7.27, 7.27, 8.036], [-7.27, 10.904, 8.036], [-3.635, 3.635, 8.036], [-3.635, 7.27, 8.036], [0.0, 0.0, 8.036], [0.0, 3.635, 8.036], [-5.452, 9.087, 8.036], [-9.087, 9.087, 8.036], [-1.817, 5.452, 8.036], [-5.452, 5.452, 8.036], [1.817, 1.817, 8.036], [-1.817, 1.817, 8.036], [-5.485, 9.096, 10.684], [-9.057, 9.063, 10.683], [-1.8, 5.441, 10.65], [-5.458, 5.464, 10.639], [1.823, 1.796, 10.636], [-1.838, 1.818, 10.648], [-7.273, 7.254, 10.64], [-7.27, 10.907, 10.638], [-3.627, 3.632, 10.625], [-3.625, 7.263, 10.593], [-0.011, -0.003, 10.588], [-0.01, 3.627, 10.623], [-7.311, 7.219, 13.35], [-7.238, 10.926, 13.351], [-3.603, 3.644, 13.191], [-3.61, 7.28, 13.017], [-10.922, 10.884, 13.004], [-0.035, 3.602, 13.192], [-5.421, 9.01, 13.224], [-9.129, 9.142, 13.219], [-1.823, 5.475, 13.199], [-5.407, 5.424, 13.184], [-9.131, 12.732, 13.181], [-1.813, 1.773, 13.197], [-0.18, 3.418, 15.557], [-8.115, 13.678, 15.88], [-3.468, 3.802, 15.573], [-5.651, 8.789, 16.047], [-2.846, 8.012, 15.848], [-8.906, 9.293, 16.037], [-1.606, 5.625, 16.037], [1.604, 5.212, 16.034], [-4.618, 6.216, 16.001], [-7.178, 11.084, 15.357], [-3.753, 10.66, 15.354], [-10.004, 11.868, 15.975], [-0.014, 5.391, 17.927], [-0.613, 1.198, 17.971], [-3.074, 5.887, 17.956], [-5.49, 10.854, 17.794], [-6.323, 6.53, 17.771], [-8.316, 11.501, 17.777], [-1.819, 3.565, 17.708], [1.161, 3.004, 17.809], [-1.249, 7.756, 17.807], [-7.292, 9.021, 17.933], [-4.294, 8.17, 17.979], [-6.662, 13.446, 17.976], [-0.331, 3.253, 19.917], [-8.206, 13.552, 19.917], [-3.36, 3.859, 19.917], [-5.783, 8.705, 19.917], [-2.754, 8.099, 19.917], [-8.812, 9.311, 19.917], [-1.543, 5.676, 19.917], [1.486, 5.07, 19.917], [-4.572, 6.282, 19.917], [-6.995, 11.128, 19.917], [-3.966, 10.523, 19.917], [-10.024, 11.734, 19.917], [-0.028, 5.373, 22.014], [-0.634, 1.133, 22.014], [-3.057, 5.979, 22.014], [-5.48, 10.826, 22.014], [-6.086, 6.585, 22.014], [-8.509, 11.431, 22.014], [-1.846, 3.556, 22.014], [1.183, 2.95, 22.014], [-1.24, 7.796, 22.014], [-7.298, 9.008, 22.014], [-4.269, 8.402, 22.014], [-6.692, 13.249, 22.014]]}, "run_times": ["search of a film's placings with PET-MAD (96 atoms): 77 s on 16 vCPUs (AMD EPYC).", "r²SCAN+rVV10 relaxation of a slab, 5 runs (48 to 96 atoms): 117 to 423 s each on 16 vCPUs (AMD EPYC, Intel Xeon).", "r²SCAN+rVV10 levels of a slab (96 atoms): 78 s on 16 vCPUs (AMD EPYC)."]}